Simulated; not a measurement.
{"formula": "Zr2Cu3Zn", "space_group": "P6_3/mmc", "property": "plasma frequency and Fermi velocity", "method": {"name": "r²SCAN", "program": "The DFT code and BoltzTraP2 26.3.1", "known_error": "In our tests on 28 metals, its plasma frequencies missed the measured ones by 13% in the median and were mostly too high, most of all in the magnets Fe and FeSn, at 1.7 and 2.6 times the measured."}, "notes": ["BoltzTraP2 interpolated the bands from 259 irreducible k-points. The sums over the Fermi surface are at 300 K, without spin–orbit coupling. The plasma frequency is Drude's, unscreened. All electrons are taken to have one mean free path λ, which isn't calculated. Correlations that make electrons heavier are left out.", "These are the figures of the magnetic order that is given, and can change much with that order.", "The remaining notes are on the crystal's structure and ground state.", "r²SCAN can give a metal moments that are too large, or that the real one lacks, and can choose the wrong order."], "structure": {"cell": {"a": 5.122, "c": 8.145}, "sites": [["Zr", "4f", "1/3", "2/3", 0.0562], ["Cu", "6h", 0.831, 0.662, 0.25], ["Zn", "2a", 0, 0, 0]], "relaxed_in": "r²SCAN", "starting_structure": "a calculated one from the Alexandria database"}, "values": {"plasma_frequency_eV": 3.57, "rms_fermi_velocity_1e5_m_per_s": 3.07, "resistivity_times_mean_free_path_1e-16_ohm_m2": 13.0, "lowest_plasma_frequency_eV": 3.51, "highest_plasma_frequency_eV": 3.67, "resistivity_times_mean_free_path_along_best_axis_1e-16_ohm_m2": 12.5, "resistivity_times_mean_free_path_along_worst_axis_1e-16_ohm_m2": 13.3, "spin_polarisation_of_current_percent": -16}, "ground_state": {"method": "r²SCAN", "program": "dft", "energy_above_hull_meV_per_atom": 55, "magnetic_order": "ferromagnetic"}, "notes_on_the_results": {"notes": ["The plasma frequency is 3.51 eV in the ab plane and 3.67 along c, with a root mean square of 3.57.", "The resistivity times λ is 13.3 × 10⁻¹⁶ Ω m² in the ab plane and 12.5 along c, with a harmonic mean of 13.0.", "The mean plasma frequency is 2.31 eV for the majority spin and 2.72 eV for the minority spin, which add in squares. In these sums the two spins have 0.50 and 0.29 states per eV and atom, with root-mean-square velocities of 2.50 and 3.86 × 10⁵ m/s. With one relaxation time, the current's spin polarisation is 16%, in favour of the minority spin."]}, "run_times": {"this_property": ["r²SCAN single point with band energies, 5 runs (12 atoms, 600 k-points, spin-polarised): from 17 s (bands at 48 k-points) to 53 s (bands at 320 k-points) on 16 vCPUs, summing to 2.4 min.", "BoltzTraP2, band interpolation and Boltzmann transport, 3 runs (12 atoms, 16 bands): from 5 s (48 irreducible k-points) to 7 s (259 irreducible k-points) on 4 vCPUs (Intel Xeon), summing to 17 s.", "Together these used 40 vCPU-minutes."]}}